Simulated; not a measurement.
{"material": "amorphous Ti₀.₆Y₀.₄O₁.₈ on GaN", "family": "amorphous insulators on GaN and silicon carbide", "design": {"channel": "GaN", "host": "Ti", "guest": "Y", "share": 0.4, "nitrogen": 0}, "what": "one cell of amorphous Ti₀.₆Y₀.₄O₁.₈", "formula": "Ti21Y14O63", "method": "Quenched from the melt with the learned potential PET-MAD, which also gave the vibrations, and relaxed with its cell in r²SCAN (our DFT code). The gap with vibrations is from one snapshot, so its difference from the gap at rest is noisy. A gap is at Γ. It passes over one filled level for every 20 anions, and up to as many empty ones that are spread over fewer than ten atoms. The optical permittivity is from r²SCAN in VASP.", "check_against_measurements": {"summary": "Barriers for holes were compared with 18 photoemission values from three groups, mostly of simple oxides on GaN. A change of insulator within one group's values was 0.63 eV off, against 1.03 eV for predicting no change, but among the metal oxides alone it was hardly better than predicting no change. Barriers for electrons failed the same check (1.6 eV off, no better than no change), and oxynitrides, the interface's own dipole and the other properties are unchecked.", "properties": {"barrier for holes": {"bar": "missed, with an error in a change of 0.63 eV, where 0.5 was allowed and predicting no change gives 1.03", "least_change_taken_as_resolved": "0.65 eV"}}, "failed": {"barrier for electrons": "an error in a change of 1.63 eV, against a bar of 0.50 and 1.60 for predicting no change"}}, "known_limit": "Against 12 measured cases on GaN and SiC, ten of this method's conduction edges were within about 0.8 eV, as often high as low. MgO's was about 3 eV too low, and that of an oxide of Al and Ti 1.5 eV too high. So a change in the barrier for electrons between insulators was no better than predicting none.", "caveats": ["By our own rule, a cell is partly crystallised if its cations' strongest Bragg peak is over half a perfect crystal's. Glassy ones have 0.15 to 0.4 of it, and some lie between.", "The hybrid's gaps of these glasses can miss those of real films by about 2 eV either way. Silica's is 9.9 eV against a measured 8.9 (Afanas'ev and Stesmans, 2000), and MgO's barriers on GaN are 2.3 eV for holes and 0.1 for electrons, against a measured 1.2 and 2.8 (Supardan and colleagues, 2019)."], "quench_ps": 14.4, "partly_crystallised": false, "density_g_cm3": 4.242, "optical_permittivity_zz": 4.409, "gap_ev": {"r2scan": 3.703, "hse06": 4.973, "dielectric_dependent_pbe0": 5.511, "dielectric_dependent_pbe0_with_vibrations": 5.207}, "cations": {"Ti": {"anions_around": 5.429, "median_bond_angstrom": 1.927}, "Y": {"anions_around": 6.929, "median_bond_angstrom": 2.324}}, "largest_force_left_ev_angstrom": 0.044, "structure_from_learned_potential": {"lattice_angstrom": [[10.874, 0.0, 0.0], [0.0, 10.874, 0.0], [0.0, 0.0, 10.874]], "sites_fractional": [["Ti", 0.2213, 0.9333, 0.1301], ["Ti", 0.6917, 0.8493, 0.6147], ["Ti", 0.1449, 0.3968, 0.8687], ["Y", 0.2507, 0.4115, 0.3315], ["Y", 0.0372, 0.1748, 0.2773], ["O", 0.5462, 0.7556, 0.6704], ["O", 0.0874, 0.3183, 0.4151], ["Ti", 0.5569, 0.231, 0.3699], ["O", 0.1431, 0.9993, 0.2705], ["O", 0.7967, 0.6221, 0.2458], ["O", 0.2935, 0.0591, 0.0494], ["O", 0.4499, 0.7331, 0.3727], ["O", 0.5967, 0.3566, 0.89], ["Ti", 0.2936, 0.2372, 0.0527], ["O", 0.6621, 0.2785, 0.5017], ["O", 0.9355, 0.8486, 0.3879], ["O", 0.0727, 0.383, 0.6879], ["O", 0.5303, 0.6227, 0.1318], ["Y", 0.2915, 0.6438, 0.9092], ["O", 0.7727, 0.7, 0.6526], ["Y", 0.9547, 0.7587, 0.7165], ["O", 0.1436, 0.7524, 0.3277], ["Ti", 0.6946, 0.4282, 0.549], ["O", 0.4246, 0.3177, 0.3557], ["Y", 0.4585, 0.9383, 0.4145], ["O", 0.5136, 0.006, 0.9164], ["Y", 0.0106, 0.096, 0.9213], ["Ti", 0.7906, 0.2164, 0.156], ["O", 0.3754, 0.9144, 0.2288], ["O", 0.4503, 0.2329, 0.1106], ["O", 0.2768, 0.7626, 0.0906], ["O", 0.6869, 0.1416, 0.0485], ["O", 0.3182, 0.5763, 0.225], ["O", 0.0477, 0.0768, 0.4689], ["O", 0.1516, 0.7068, 0.7659], ["Y", 0.5365, 0.4235, 0.0718], ["Ti", 0.4277, 0.7347, 0.2119], ["O", 0.478, 0.562, 0.8767], ["O", 0.0374, 0.6182, 0.5696], ["O", 0.9691, 0.3896, 0.8909], ["Ti", 0.4559, 0.4051, 0.807], ["O", 0.4756, 0.1231, 0.5001], ["O", 0.7867, 0.4362, 0.7042], ["O", 0.944, 0.1811, 0.0905], ["Ti", 0.7511, 0.4718, 0.298], ["Ti", 0.1108, 0.9083, 0.4166], ["Y", 0.4635, 0.6077, 0.5284], ["Ti", 0.0914, 0.2592, 0.5677], ["O", 0.5876, 0.8361, 0.1784], ["O", 0.3695, 0.9769, 0.6833], ["Ti", 0.9002, 0.3229, 0.7441], ["O", 0.253, 0.2217, 0.5836], ["O", 0.0821, 0.8884, 0.6127], ["O", 0.6465, 0.3309, 0.2375], ["O", 0.8385, 0.4657, 0.4398], ["O", 0.2686, 0.4836, 0.7667], ["Y", 0.958, 0.6439, 0.3868], ["Y", 0.5049, 0.0359, 0.1126], ["O", 0.8443, 0.9326, 0.6307], ["O", 0.8314, 0.1166, 0.2856], ["O", 0.3006, 0.7073, 0.5978], ["O", 0.8382, 0.1887, 0.8241], ["O", 0.355, 0.3789, 0.9595], ["O", 0.615, 0.7724, 0.918], ["Ti", 0.9704, 0.0424, 0.6182], ["Y", 0.6722, 0.5978, 0.8058], ["Ti", 0.6687, 0.7192, 0.0691], ["O", 0.1688, 0.239, 0.9207], ["O", 0.5792, 0.0734, 0.2976], ["O", 0.6221, 0.9754, 0.7144], ["O", 0.3471, 0.8174, 0.8273], ["O", 0.7179, 0.5588, 0.012], ["O", 0.0736, 0.1084, 0.7266], ["O", 0.8979, 0.6782, 0.9005], ["O", 0.9389, 0.913, 0.8601], ["O", 0.143, 0.5164, 0.9876], ["O", 0.8575, 0.3833, 0.1841], ["Ti", 0.5052, 0.8785, 0.808], ["Ti", 0.942, 0.8147, 0.9987], ["Ti", 0.1635, 0.6516, 0.1961], ["Y", 0.6391, 0.1509, 0.8446], ["O", 0.0746, 0.5255, 0.2599], ["O", 0.2808, 0.4997, 0.5129], ["O", 0.5533, 0.4754, 0.6609], ["O", 0.4622, 0.2325, 0.7481], ["O", 0.1996, 0.2723, 0.1838], ["O", 0.6153, 0.5132, 0.4223], ["Ti", 0.1862, 0.5735, 0.6301], ["Ti", 0.3841, 0.138, 0.6345], ["O", 0.0753, 0.9331, 0.0451], ["Ti", 0.2476, 0.8462, 0.669], ["O", 0.9192, 0.2216, 0.598], ["Y", 0.7678, 0.9213, 0.2919], ["Y", 0.9328, 0.5231, 0.0486], ["O", 0.0269, 0.7017, 0.1013], ["O", 0.2645, 0.9122, 0.4851], ["O", 0.8071, 0.8376, 0.0979], ["O", 0.6541, 0.8727, 0.455]]}, "structure_after_r2scan": {"lattice_angstrom": [[11.172, 0.147, -0.056], [0.147, 10.328, -0.167], [-0.056, -0.167, 11.057]], "sites_fractional": [["Ti", 0.2253, 0.9266, 0.1339], ["Ti", 0.69, 0.8534, 0.6262], ["Ti", 0.1449, 0.3861, 0.8544], ["Y", 0.2551, 0.3842, 0.3124], ["Y", 0.0281, 0.152, 0.2661], ["O", 0.5534, 0.7646, 0.6868], ["O", 0.0887, 0.307, 0.3949], ["Ti", 0.5554, 0.2374, 0.3815], ["O", 0.1609, 0.9914, 0.2815], ["O", 0.7956, 0.6619, 0.2768], ["O", 0.3085, 0.0435, 0.0509], ["O", 0.4524, 0.71, 0.3698], ["O", 0.597, 0.3779, 0.8897], ["Ti", 0.2918, 0.2239, 0.0532], ["O", 0.6623, 0.2704, 0.5066], ["O", 0.9538, 0.8472, 0.3924], ["O", 0.0708, 0.399, 0.6765], ["O", 0.5523, 0.6027, 0.1385], ["Y", 0.2812, 0.6524, 0.8974], ["O", 0.7751, 0.7066, 0.6782], ["Y", 0.9582, 0.7651, 0.7221], ["O", 0.155, 0.7353, 0.3286], ["Ti", 0.7008, 0.4309, 0.5526], ["O", 0.4357, 0.3629, 0.3923], ["Y", 0.4646, 0.9264, 0.4131], ["O", 0.511, 0.0282, 0.9199], ["Y", 0.004, 0.1191, 0.9252], ["Ti", 0.7807, 0.2286, 0.1661], ["O", 0.3812, 0.8974, 0.2276], ["O", 0.4251, 0.2377, 0.157], ["O", 0.2691, 0.7527, 0.0842], ["O", 0.6632, 0.185, 0.056], ["O", 0.3246, 0.5582, 0.2134], ["O", 0.0506, 0.0771, 0.4671], ["O", 0.153, 0.7061, 0.7555], ["Y", 0.5441, 0.3902, 0.0863], ["Ti", 0.4316, 0.7094, 0.2125], ["O", 0.4604, 0.5796, 0.8579], ["O", 0.0354, 0.6286, 0.5654], ["O", 0.9786, 0.3666, 0.8844], ["Ti", 0.4451, 0.4077, 0.8215], ["O", 0.4551, 0.1288, 0.4869], ["O", 0.7908, 0.4381, 0.7021], ["O", 0.9282, 0.2039, 0.0924], ["Ti", 0.7407, 0.5011, 0.3072], ["Ti", 0.1194, 0.9006, 0.4215], ["Y", 0.4418, 0.5542, 0.5043], ["Ti", 0.0856, 0.2641, 0.5496], ["O", 0.5955, 0.8365, 0.19], ["O", 0.3834, 0.9756, 0.6732], ["Ti", 0.9015, 0.3109, 0.7335], ["O", 0.2375, 0.2123, 0.5898], ["O", 0.0896, 0.8985, 0.6188], ["O", 0.645, 0.3315, 0.2618], ["O", 0.8403, 0.466, 0.4312], ["O", 0.2705, 0.4654, 0.7643], ["Y", 0.9738, 0.6307, 0.3797], ["Y", 0.5096, 0.0285, 0.1194], ["O", 0.8462, 0.9395, 0.6319], ["O", 0.8301, 0.1058, 0.2761], ["O", 0.3117, 0.6826, 0.6085], ["O", 0.8268, 0.1902, 0.817], ["O", 0.3754, 0.3633, 0.9666], ["O", 0.5969, 0.7841, 0.928], ["Ti", 0.9712, 0.0433, 0.6134], ["Y", 0.6553, 0.5994, 0.8017], ["Ti", 0.6698, 0.7278, 0.0637], ["O", 0.1846, 0.2273, 0.9135], ["O", 0.5779, 0.0736, 0.3041], ["O", 0.6225, 0.9899, 0.7208], ["O", 0.339, 0.835, 0.8247], ["O", 0.7445, 0.5848, 0.9932], ["O", 0.0446, 0.1414, 0.7292], ["O", 0.9402, 0.6812, 0.9045], ["O", 0.9457, 0.9256, 0.8699], ["O", 0.1475, 0.5082, 0.9756], ["O", 0.822, 0.4123, 0.1718], ["Ti", 0.4979, 0.8922, 0.8059], ["Ti", 0.9492, 0.8242, 0.0055], ["Ti", 0.1657, 0.6398, 0.1895], ["Y", 0.6359, 0.1647, 0.8436], ["O", 0.0828, 0.5041, 0.2397], ["O", 0.2435, 0.4859, 0.4943], ["O", 0.5624, 0.4776, 0.6488], ["O", 0.4649, 0.2413, 0.7363], ["O", 0.181, 0.2515, 0.1658], ["O", 0.6258, 0.5298, 0.4316], ["Ti", 0.1735, 0.5593, 0.6269], ["Ti", 0.3806, 0.1432, 0.6283], ["O", 0.0761, 0.957, 0.061], ["Ti", 0.2569, 0.8388, 0.6633], ["O", 0.9149, 0.232, 0.5768], ["Y", 0.7694, 0.8951, 0.3025], ["Y", 0.9395, 0.5161, 0.0378], ["O", 0.0247, 0.705, 0.1174], ["O", 0.2716, 0.8956, 0.4907], ["O", 0.8061, 0.8441, 0.088], ["O", 0.6546, 0.87, 0.4659]]}, "run_times": ["r²SCAN and HSE06 on the channel's crystal in our DFT code (4 atoms): 11 s on 16 vCPUs (Intel Xeon).", "melt, quench and vibrations of the glass with PET-MAD, 6 runs (98 atoms): 1,936 to 2,183 s each on 4 vCPUs (AMD EPYC).", "r²SCAN relaxation of the glass in our DFT code, 6 runs (98 atoms): 217 to 572 s each on 16 vCPUs (AMD EPYC, Intel Xeon).", "levels of the glass in our DFT code, once with HSE06 and twice with dielectric-dependent PBE0, 6 runs (98 atoms): 278 to 451 s each on 16 vCPUs (AMD EPYC).", "melt and quench of the insulator on the channel with PET-MAD, 10 runs (289 atoms): 900 to 3,690 s each on 16 vCPUs (AMD EPYC, Intel Xeon).", "r²SCAN relaxation of the stack in our DFT code, 10 runs (379 atoms): 328 to 873 s each on 16 vCPUs (AMD EPYC, Intel Xeon)."]}